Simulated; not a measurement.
{"formula": "Cs3SbBr6", "space_group": "P4_2/m", "property": "electric field gradients and quadrupole couplings", "method": {"name": "r²SCAN+rVV10", "program": "dft", "known_error": "In our tests on 74 crystals, 83 quadrupole couplings of various elements lay typically 10% from the measured ones, and within 25% four times in five, though small ones can be far off."}, "notes": ["The gradients are for atoms at rest. Vzz is the tensor's principal value of largest size. A coupling is the size of eQVzz/h, for the isotope's tabulated quadrupole moment Q (Stone, IAEA, INDC(NDS)-0833, 2021). A site's number counts its element's sites in the structure's order.", "Spin–orbit coupling is left out, which can move the gradients at and beside Sb. In our tests it moved some heavy elements' by next to nothing, and Bi's in Bi₂Se₃ by over half.", "The remaining notes are on the crystal's structure and ground state.", "The gap of a halide in r²SCAN+rVV10 is typically 25 to 35% too narrow, by our tests.", "With spin–orbit coupling a gap in r²SCAN+rVV10 is usually too narrow, so it needn't be nearer the real one than the gap without."], "caution": "Some of these results are doubtful; see the notes after them.", "values": {"sites": {"Cs1": {"Vzz_1e21_V_per_m2": 5.88, "asymmetry": 0.82, "isotope": "133Cs", "quadrupole_coupling_size_MHz": 0.488, "highest_NQR_line_MHz": 0.097}, "Cs2": {"Vzz_1e21_V_per_m2": -2.19, "asymmetry": 0.01, "isotope": "133Cs", "quadrupole_coupling_size_MHz": 0.181, "highest_NQR_line_MHz": 0.039}, "Sb": {"Vzz_1e21_V_per_m2": -2.23, "asymmetry": 0.06, "isotope": "121Sb", "quadrupole_coupling_size_MHz": 29.3, "highest_NQR_line_MHz": 8.79}, "Br1": {"Vzz_1e21_V_per_m2": 24.2, "asymmetry": 0.16, "Vzz_axis": "at right angles to c (towards a neighbouring Sb)", "isotope": "79Br", "quadrupole_coupling_size_MHz": 181, "highest_NQR_line_MHz": 90.7}, "Br2": {"Vzz_1e21_V_per_m2": 22.3, "asymmetry": 0.13, "Vzz_axis": "towards a neighbouring Sb", "isotope": "79Br", "quadrupole_coupling_size_MHz": 166, "highest_NQR_line_MHz": 83.3}}}, "structure": {"cell": {"a": 9.746, "c": 7.948}, "sites": [["Cs", "2a", 0, 0, 0], ["Cs", "4j", 0.4075, 0.2353, 0], ["Sb", "2c", 0, 0.5, 0], ["Br", "4j", 0.2759, 0.5798, 0], ["Br", "8k", 0.0674, 0.3051, 0.2488]], "relaxed_in": "r²SCAN+rVV10", "starting_structure": "a guess, made by putting other elements into another crystal's structure, and relaxing or resizing it with learned potentials"}, "ground_state": {"method": "r²SCAN+rVV10", "program": "dft", "energy_above_hull_meV_per_atom": 0, "magnetic_order": "none"}, "notes_on_the_results": {"notes": ["By Löwdin's projections, Br1's p orbital along the axis of Vzz holds 1.64 electrons, and the two across it 1.88 each on average; Br2's p orbital along the axis of Vzz holds 1.65 electrons, and the two across it 1.86 each on average. These counts move charge from anions to cations, so they compare only between sites with like neighbours, and to about 0.03 electron. In our tests such counts followed large changes of a gradient, but not always those of about 10%.", "Where the asymmetry is near 1, Vzz's sign and axis say little.", "The remaining notes are on the crystal's structure and ground state.", "Learned potentials relaxed some other structures of this formula and put them higher, and DFT didn't calculate them, so one may still be lower."]}, "run_times": {"this_property": ["r²SCAN+rVV10 single point with electric field gradients (20 atoms, 54 k-points): 11 s on 16 vCPUs (Intel Xeon).", "r²SCAN+rVV10 single point (20 atoms, 54 k-points): 9 s on 16 vCPUs (AMD EPYC).", "Together these used 5.3 vCPU-minutes."]}}